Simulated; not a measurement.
{"step": "MoO2Cl2* → MoO2Cl* + Cl*", "covered_by": "CH3*, 8 in the cell, or 6.5 a nm²", "face": "tetragonal MoSi₂(112)", "about": "Part of a network of reactions for the thermal atomic layer deposition of MoSi2 on itself. The slab was cut from the crystal at rev-vdW-DF2's lattice (a = 3.215, c = 7.867 Å), and is 8.3 Å thick, with its lowest 57% of atoms held and Si outermost. In rev-vdW-DF2 it had the lowest surface energy of 19 endings of 9 low-index faces that aren't polar, each in its smallest cell, at chemical potentials midway between those of the film's equilibria with its two neighbouring solids. In rev-vdW-DF2's tests of this slab with Cl, CO and an adatom, a finer k-mesh than the energies' moved an energy of adsorption by up to 0.02 eV (1.8%), a wider cell (where the site was the same) by 0.03 eV (2.3%), and more held layers by 0.09 eV (7.4%), where the percentages are of those energies' mean size. Its outer atoms shift off their symmetric places, in patterns that lie within 0.02 eV a cell of one another. The film is taken to be this form of the crystal, though it may grow in another, or be amorphous.", "method": "Plane-wave PAW DFT in our DFT code. rev-vdW-DF2 made the structures and vibrations, from starts that learned potentials proposed, and r²SCAN+rVV10, optB88-vdW and RPBE are single points on those structures. optB88-vdW is close kin to rev-vdW-DF2, so their agreement shows little. RPBE has no dispersion, so it binds large fragments too weakly, to the slab and to each other. A star marks what is adsorbed. Energies are electronic, with no zero-point energy unless they say so. PET-MAD ran with D3 dispersion. The slab is Mo24Si60, with its lowest 48 atoms held, in a cell of 1.24 nm² by 25 Å, with a dipole correction. Its k-mesh is 2×2 shifted for structures and 3×3 for energies, which are extrapolated from a Gaussian smearing of 0.2 eV. Each energy had a search for lower electronic states. rev-vdW-DF2's also tested for a magnet, and the other methods have spin only where it found one. In a bond or a structure the slab's atoms are marked (s) and the layer's (l), and z is from the slab's highest atom under the layer alone. Atoms count as bonded within 1.22 times the sum of their covalent radii plus 0.1 Å, and hollows of different stacking aren't told apart. Wavenumbers are with the slab held still, so by the reduced mass the stretch of a bond to one of its atoms is too low, by up to about half where that atom is much the lighter. The layer is held still too, so the stretch of a heavy atom's bond to one of its light atoms can be several times too low. The layer's copies are spectators, and whatever the equation names is added to them. Every structure has that same count, which stay whole on the slab but are arranged anew, and its energy is taken against the layer alone, as its own search arranged it, which needn't be the lowest way. What is added can squeeze the spectators into the rest of a small cell, which can cost more than on a wide face at this coverage. Only a metal atom that is added, bare or in a complex, may bond to spectators, and not if one of its ligands is their like. Any other bond to one counts as another species, and so as another step. Whether such a layer would form, or last at a process's temperature, isn't tested here. Each reactant and product is at its lowest found, in a cell of its own with the whole layer. But MoO2Cl2* was sought by landing the free molecule, so a lower form may lie behind a barrier. A path may pass through such a form, and the values still count from the given one.", "the_layer_alone_in_rev-vdW-DF2": {"copies_by_their_bonds": {"C to 1 Si": 7, "C to 1 Mo and 1 Si; H to 1 Mo": 1}, "it_rebuilds_the_face": "It moves atoms of the slab by up to about 1.2 Å."}, "search": "The learned potential PET-MAD began 18 scans and 40 guesses with the bonds half made, tried tops in 80 further arrangements of the spectators, and refined the lowest. DFT tried 3 of its lowest paths, and a lower one may exist. Moves between sites, of the spectators too, are taken to be faster than the step.", "known_errors": ["Against 15 barriers of small molecules on Ru, Rh, Ir and NiAl, derived from measurements (three are those of functionals that match molecular beams, one of them RPBE), the mean absolute error was 0.41 eV (46% of the mean size) in rev-vdW-DF2, 0.50 (55%) in r²SCAN+rVV10, 0.35 (39%) in optB88-vdW and 0.16 (18%) in RPBE. On average rev-vdW-DF2 put the 7 from the gas 0.56 eV (77%) too low, the 5 splittings on the surface 0.29 eV (31%) too low and the 3 recombinations 0.28 eV (22%) too high. In rev-vdW-DF2, 29 differences between them of over 0.2 eV (0.87 on average) were 58% off, and 86% had the right sign. So rev-vdW-DF2 missed our pass mark (0.2 eV and 25%, with differences under 50% off and 85% right in sign). RPBE met it. Trends between faces are barely tested. No measured case had a halogen, a precursor or a large ligand, or was on Mo or a silicide.", "In all 26 whole reactions that were checked against tabulated enthalpies (of metal halides, carbonyls and RuO₄), all four methods put the way from the gaseous precursor to the film too far uphill, by a mean 1.6 to 1.9 eV a molecule (47% to 57% of the mean size). Their spread doesn't show this error, and how it's shared among the steps is unknown.", "That check is of clean faces. Among spectators only two values were checked, water's binding among O on Ru and CO's barrier to burning among O on Rh (with 0.44 of a layer, against the measured 0.5), and the mean absolute error was 0.18 eV (20% of the mean size) in rev-vdW-DF2, 0.33 (37%) in r²SCAN+rVV10, 0.18 (21%) in optB88-vdW and 0.27 (30%) in RPBE. These are too few for a pass.", "A lower arrangement may exist. A fragment that is no step's reactant has seldom had such a start.", "Of 161 random states and tops on covered faces, a search twice as long from another seed found one lower by over 0.1 eV for 29 (18%), by 1.12 eV at most, and only a higher one for 25. It found one for 1 of the 2 that had none.", "In 14 random cases with no spin in the narrower cells, VASP's r²SCAN+rVV10 gave the saddles' heights over their two ends within 0.008 eV of this program's on average (1.0% of their mean size), and 0.04 eV at worst."], "outcome": "The top is a saddle that was converged on DFT's forces, with a negative curvature along its mode. DFT relaxations from its two sides gave the structures before and after it. Those could stop at 0.05 eV/Å, so either may be a shelf and no true minimum.", "top_above_the_reactants_eV": {"covered": {"rev-vdW-DF2": 0.22, "r²SCAN+rVV10": 0.2, "optB88-vdW": 0.15, "RPBE": 0.13, "range": "0.09 eV, 51% of their mean size (0.07 eV without RPBE)"}, "clean": {"rev-vdW-DF2": 0.19, "r²SCAN+rVV10": -0.02, "optB88-vdW": 0.22, "RPBE": 0.19}}, "top_above_the_free_molecule_eV": {"covered": {"rev-vdW-DF2": -2.28, "r²SCAN+rVV10": -2.81, "optB88-vdW": -2.52, "RPBE": 0.13, "range": "2.94 eV, 152% of their mean size (0.53 eV without RPBE)", "signs": "differ, but only by RPBE's"}, "clean": {"rev-vdW-DF2": -2.78, "r²SCAN+rVV10": -3.27, "optB88-vdW": -2.8, "RPBE": -1.2}}, "rise_of_the_top_from_the_clean_face_eV": {"rev-vdW-DF2": 0.49, "r²SCAN+rVV10": 0.46, "optB88-vdW": 0.29, "RPBE": 1.33, "range": "1.04 eV, 162% of their mean size (0.20 eV without RPBE)", "signs": "agree"}, "entrance": "PET-MAD pressed the molecule through the layer onto the slab and lifted it off in several ways, and DFT relaxed only the highest point of the lowest one or two, with the height of its centre held and springs that keep its bonds from stretching far, which can raise it. A point whose layer then moved by over 0.8 Å is passed over, so the easiest way in may be lower. It lay 5.6 Å from the slab, and at -0.18 eV against the free molecule in rev-vdW-DF2. So no clear barrier over the gas was seen, but the potential may hide one further in. The layer moved by up to 0.4 Å in that relaxation, so a point further in may lie higher.", "rates": {"about": "By transition-state theory, at kT/h over the highest in free energy of the top and the two sides, with no tunnelling, diffusion or count of equivalent paths. Where two fragments meet, a constant is per site, and is to be multiplied by both coverages. The adsorbate's atoms vibrate harmonically on a rigid slab, with imaginary modes and those under 50 cm⁻¹ raised to that, which understates the entropy of what is loosely bound. They leave out the layer's own vibrations and the entropy of its arrangements. The products apart have no energy here, so no rise to them is counted.", "°C": [200, 300, 400], "forward": {"rev-vdW-DF2_zero_point_change_to_the_top_eV": -0.01, "rev-vdW-DF2_prefactor_over_the_top_at_300_°C_per_s": "4.4e+12", "log10_rate_constant_per_s": {"rev-vdW-DF2": [10.4, 10.8, 11.1], "r²SCAN+rVV10": [10.6, 11.0, 11.2], "optB88-vdW": [11.2, 11.4, 11.6], "RPBE": [11.3, 11.6, 11.8], "range": [0.9, 0.8, 0.7], "range_without_RPBE": [0.8, 0.6, 0.5]}}, "from_the_gas": {"about": "Of an ideal gas that is trapped at every collision, and then either leaves or takes this step, on 15 sites a nm². It assumes a free way to where the path begins, which may be a ready hole in the layer, so the real chance may be orders of magnitude lower.", "collisions_per_site_and_s_at_10_Pa": [5700.0, 5200.0, 4800.0], "log10_chance_per_collision_if_the_way_in_is_free": {"rev-vdW-DF2": [0.0, 0.0, 0.0], "r²SCAN+rVV10": [0.0, 0.0, 0.0], "optB88-vdW": [0.0, 0.0, 0.0], "RPBE": [-8.4, -8.0, -7.7], "range": [8.4, 8.0, 7.7], "range_without_RPBE": [0.0, 0.0, 0.0]}}}, "in_rev-vdW-DF2": {"apart": {"MoO2Cl2*": "Mo to 2 Mo and 5 Si; Cl to 1 Si; O to 1 Mo and 1 Si; O to 2 Si"}, "along_the_path": {"before": {"eV_against_the_top_on_the_structures_mesh": -0.12, "parting_Mo1–Cl2_Å": 2.61, "bonded": "Mo to 2 Mo and 5 Si; Cl to 1 Si; O to 1 Mo and 1 Si; O to 2 Si"}, "top": {"eV_against_the_top_on_the_structures_mesh": 0.0, "parting_Mo1–Cl2_Å": 3.2, "bonded": "Mo to 2 Mo and 5 Si; Cl to 1 Si; O to 1 Mo and 1 Si; O to 2 Si"}, "after": {"eV_against_the_top_on_the_structures_mesh": -0.25, "parting_Mo1–Cl2_Å": 3.96, "bonded": "Mo to 2 Mo and 5 Si; Cl to 1 Si; O to 1 Mo and 1 Si; O to 2 Si"}}, "at_the_top": {"bonds_to_the_slab_Å": {"Mo1–Si(s)": [2.51, 2.57, 2.6, 2.65, 2.94], "Mo1–Mo(s)": [3.04, 3.05], "Cl2–Si(s)": [2.17], "O4–Si(s)": [1.76], "O4–Mo(s)": [2.13], "O5–Si(s)": [1.76, 1.77]}, "own_bonds_Å": {"Mo1–Cl3": 2.38, "Mo1–O4": 2.02, "Mo1–O5": 2.25}, "bader_charge_e": -3.1, "bader_charges_e": {"Mo1": 1.01, "Cl2": -0.7, "Cl3": -0.58, "O4": -1.29, "O5": -1.54}, "work_function_eV": {"the_layer_alone": 4.03, "with_it": 4.66}, "wavenumbers_cm-1": "45i 72 120 132 166 173 199 264 309 316 350 483 511 531 612", "to_the_nearest_spectators_Å": ["Cl3–H(l) 2.48", "Cl2–H(l) 2.54", "O4–H(l) 2.62"], "structure_Å": "Mo1 0.00 0.00 0.33; Cl2 -2.53 1.31 1.79; Cl3 0.73 0.47 2.55; O4 1.19 -1.62 0.16; O5 -1.19 -1.80 0.98; Si(s) -0.08 -0.11 -2.18; Mo(s) -0.81 2.28 -1.53; Mo(s) 2.31 -0.81 -1.46; Si(s) 1.63 1.65 -0.85; Si(s) -1.77 -1.70 -0.69; Si(s) -2.40 0.71 -0.29; Si(s) 0.08 -2.93 0.54; H(l) 3.04 1.02 1.83; H(l) -4.70 0.02 2.07; H(l) 3.17 -1.89 1.86"}}, "doubts": ["Some of these results are doubtful; see the notes after them."], "notes_on_the_results": {"doubts": ["MoO2Cl2*, with the layer, moves an atom of the slab by about 1.5 Å, so it doesn't simply lie on the face as that was cut.", "On PET-MAD 16 of 112 starts of MoO2Cl2* broke up, so it may split where it reaches the slab, as most of those starts put it in a ready hole in the layer. Its state is only the lowest that stayed whole.", "In rev-vdW-DF2 1 of 5 starts of MoO2Cl2* on the clean face didn't stay as they were. The lowest of those became MoOCl2* + O*, 0.07 eV below the given state, which may be short-lived.", "The top, with the layer, moves an atom of the slab by about 1.47 Å, so it doesn't simply lie on the face as that was cut."]}, "run_times": ["a search for a fragment's layers with the learned potential PET-MAD (156 atoms): 6,639 s on 16 vCPUs (AMD EPYC).", "anneals by molecular dynamics, and relaxations with a learned potential, and not DFT (116 atoms): 93 s on one shared H100.", "relaxations with a learned potential, and not DFT (116 atoms): 1 s on one shared H100.", "rev-vdW-DF2 relaxation of a slab in our DFT code, 5 runs (116 atoms): 142 to 281 s each on 16 vCPUs (AMD EPYC).", "rev-vdW-DF2 single point on a slab in our DFT code, with a search for lower electronic states, 3 runs (116 to 121 atoms): 53 to 396 s each on 16 vCPUs (AMD EPYC, Intel Xeon).", "a search for a fragment's poses with the learned potential PET-MAD (89 atoms): 1,492 s on 16 vCPUs (AMD EPYC).", "a search for a step's saddles with the learned potential PET-MAD, 2 runs (89 to 121 atoms): 1,241 to 1,925 s each on 16 vCPUs (AMD EPYC, Intel Xeon).", "a search for a fragment's poses among spectators with the learned potential PET-MAD (121 atoms): 1,686 s on 16 vCPUs (AMD EPYC).", "rev-vdW-DF2 search for a saddle and its ends in our DFT code, with the learned potential PET-MAD choosing the steps (121 atoms): 781 s on 16 vCPUs (AMD EPYC).", "r²SCAN+rVV10 single point on a slab in our DFT code, with a search for lower electronic states, 2 runs (116 to 121 atoms): 115 to 146 s each on 16 vCPUs (AMD EPYC).", "optB88-vdW single point on a slab in our DFT code, with a search for lower electronic states, 2 runs (116 to 121 atoms): 53 to 69 s each on 16 vCPUs (AMD EPYC).", "RPBE single point on a slab in our DFT code, with a search for lower electronic states, 2 runs (116 to 121 atoms): 27 to 39 s each on 16 vCPUs (AMD EPYC).", "rev-vdW-DF2 force constants of an adsorbate by finite differences in our DFT code (121 atoms): 340 s on 16 vCPUs (AMD EPYC)."]}